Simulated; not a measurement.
{"formula": "CrHf3Te8", "space_group": "R-3m", "property": "Bader charges", "method": {"name": "r²SCAN+rVV10, with Bader's analysis of the density", "program": "our DFT code", "known_error": "In our tests on over 100 crystals, our DFT code's and VASP's mean charges of an element differed by 0.01 e in the median, and by about 0.3 e at most, in perchlorates, where our DFT code's match a calculation with all the electrons."}, "notes": ["Sites are numbered by element in the order of the structure's list, and are given only where an element's atoms differ by 0.05 e or more.", "A Bader charge is not an oxidation state: in a salt it's usually smaller, and in an alloy it also counts how the atoms share the space.", "Our own script averages the atoms' charges, and gives any maximum of the density on a bond between two like atoms of a non-metal or metalloid to those atoms.", "Electrons between the atoms, as in an electride, count as an atom's unless the density has a maximum there.", "The values leave out spin–orbit coupling.", "The remaining notes are on the crystal's structure and ground state.", "r²SCAN+rVV10 can give a metal moments that are too large, or that the real one lacks, and can choose the wrong order."], "values": {"mean_charges_e": {"Cr": 1.01, "Hf": 1.8, "Te": -0.8}, "charges_of_unlike_sites_e": {"Te1": -0.85, "Te2": -0.79}, "mean_basin_volumes_Å3": {"Cr": 12.4, "Hf": 14.7, "Te": 38.7}}, "structure": {"cell": {"a": 7.819, "c": 20.729}, "sites": [["Cr", "3a", 0, 0, 0], ["Hf", "9e", 0.5, 0, 0], ["Te", "6c", 0, 0, 0.2476], ["Te", "18h", 0.1614, 0.8386, 0.0829]], "relaxed_in": "r²SCAN+rVV10", "starting_structure": "a calculated one from the Alexandria database"}, "ground_state": {"method": "r²SCAN+rVV10", "program": "our DFT code", "energy_above_hull_meV_per_atom": 26, "magnetic_order": "antiferromagnetic"}, "notes_on_the_results": {"notes": ["The remaining notes are on the crystal's structure and ground state.", "The crystal's relaxation began in space group C2/m with 12 atoms in the primitive cell, and ended within 0.03 Å of the higher symmetry of space group R-3m."]}, "run_times": {"this_property": ["Our DFT code, r²SCAN+rVV10 single point with Bader charges (24 atoms, 144 k-points, spin-polarised): 5.3 min on 16 vCPUs (Intel Xeon)."]}}